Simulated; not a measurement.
{"material": "amorphous Zn₃₈Ga₃₇In₂₅ oxide", "family": "amorphous oxide semiconductors", "design": {"base": "Zn", "second": "Ga", "second_percent": 37, "third": "In", "third_percent": 25, "fourth": null, "fourth_percent": 0}, "nominal_atomic_percent": {"Ga": 16.02, "In": 10.82, "O": 56.71, "Zn": 16.45}, "method": "The learned potential PET-MAD-S 1.6 cooled 6 melts of about 98 atoms (starting temperature 2700 to 3700 K) at 60 to 80 K/ps, with its pressure corrected to DFT's, to 45% of their starting temperature, and then to 300 K in a few ps. r²SCAN+rVV10 then relaxed each glass's atoms and volume at 0 K. Springs kept the hot anions from pairing. So fast a quench leaves more disorder than a real glass has, and the composition may really crystallise or unmix. VASP then calculated the cells in r²SCAN+rVV10 at one k-point, without spin. A cell counts as relaxed if no force is over 0.15 eV/Å. A learned potential proposes how the ions follow a strain or a field, and directions in which it slides are pinned. That can leave one cell's modulus a fifth too high. The moduli are Voigt's averages, an upper bound. Neighbours are counted within 1.32 times the cation's usual distance to its three nearest anions, and their means are over the cations. The mean bond length averages each kind of bond's median. The formation energy is from the elements' crystals and molecules, whose runs had their own cutoff and k-meshes, with no correction. The electrons' responses are plain r²SCAN's. ε∞ is from our DFT code, by perturbation theory on a 3×3×3 mesh, with the cells as VASP had relaxed them. The ions' part of κ is VASP's, with Born charges from a finite field at one k-point. The spectrum is VASP's, of independent electrons on a 3×3×3 mesh, with the empty bands raised by HSE06's shift. Tauc's line is fitted where α is 30,000 to 200,000 per cm, and no gap is given where it ends well below the cells' lowest transitions. The index is at 633 nm, from our DFT code's ε∞, with that spectrum's dispersion.", "check_against_measurements": {"summary": "Against measurements on dense films and bulk glasses of oxides and oxynitrides, this method's mean error, and its root-mean-square error in a change, were: density 1% low and 5% (45 cases); Young's modulus 18% low and 21% (29 cases); index 1% high and 3% (34 cases); dielectric constant κ 3% low and 37% (76 cases); Tauc gap 13% low and 23% (31 cases, and 1 with no value). Over amorphous materials of all sorts, they were 1% high and 2% for 50 bond lengths, and 1% high and 13% for 53 coordination numbers. No formation energy or thermal conductivity was compared. Those cases had ε∞ from VASP's finite field at one k-point, so the index and κ with our DFT code's ε∞ haven't been compared with measurements.", "properties": {"density": {"bar": "met", "least_change_taken_as_resolved": "12%"}, "Young's modulus": {"bar": "missed, with an error in a change of 21% (23% among films), against a bar of 11% and 64% for predicting no change", "least_change_taken_as_resolved": "26%"}, "refractive index": {"bar": "missed, with an error in a change of 4.1% among films, against a bar of 3.5% and 19% for predicting no change", "least_change_taken_as_resolved": "7%"}, "dielectric constant κ": {"bar": "missed, with an error in a change of 37% (45% among films), against a bar of 15% and 90% for predicting no change", "least_change_taken_as_resolved": "57%"}, "mean bond length": {"bar": "missed, with an error in a change of 2.7% among films, against a bar of 2% and 22% for predicting no change", "least_change_taken_as_resolved": "4%"}, "mean coordination number": {"bar": "missed, with an error in a change of 13% (15% among films), against a bar of 10% and 69% for predicting no change", "least_change_taken_as_resolved": "17%"}}}, "density_g_per_cm3": {"mean": 5.714, "standard_error": 0.05, "cells": 5}, "youngs_modulus_gpa": {"mean": 94.01, "standard_error": 5.614, "cells": 5}, "refractive_index": {"mean": 2.054, "standard_error": 0.012, "cells": 3}, "static_dielectric_constant": {"mean": 13.38, "standard_error": 0.939, "cells": 3}, "mean_coordination": {"mean": 4.614, "standard_error": 0.038, "cells": 5}, "mean_bond_length_angstrom": {"mean": 1.997, "standard_error": 0.004, "cells": 5}, "formation_energy_ev_per_atom": {"mean": -1.78, "standard_error": 0.004, "cells": 5}, "reuss_lower_bound_on_youngs_modulus_gpa": 84.287, "neighbours": {"Ga": {"O": {"number": 4.429, "median_distance_angstrom": 1.879}}, "In": {"O": {"number": 5.434, "median_distance_angstrom": 2.144}}, "O": {"Ga": {"number": 1.24, "median_distance_angstrom": 1.879}, "In": {"number": 1.047, "median_distance_angstrom": 2.144}, "Zn": {"number": 1.236, "median_distance_angstrom": 1.992}}, "Zn": {"O": {"number": 4.25, "median_distance_angstrom": 1.992}}}, "notes_on_the_results": {"remarks": ["Cell 1 gave no relaxation. The relaxation stalled.", "HSE06's highest filled and lowest empty levels at Γ, which may be a defect's, lie 2.32, 2.47, 2.64 eV apart in the cells. It puts the six levels on each side of the gap 1.22 eV further apart, on average, than r²SCAN does.", "No Tauc gap is given, since the fitted line ends below the cells' lowest transitions.", "The cells' own indices are 2.077, 2.035, 2.051, and those cells' mean density is 5.758 g/cm³."]}, "run_times": ["r²SCAN response to a field in our DFT code, 3 runs (97 atoms): 25 to 28 s each on one H100."]}